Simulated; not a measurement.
{"formula": "La3Ni", "space_group": "Pnma", "property": "relaxed structure and ground state", "method": {"name": "r²SCAN", "program": "VASP 6.6.1", "in_general": "The crystal is relaxed with density functional theory in VASP, a plane-wave PAW code, using r²SCAN, a meta-GGA functional, with spin. DFT starts from a learned potential's guess (PET-MAD or PET-OMat) where that lies near the starting structure, and from the starting structure too where the guess goes far. A few collinear magnetic orders are tried wherever a moment survives, and the relaxation keeps the starting symmetry unless such an order lowers it. All this is at 0 K, for perfectly ordered crystals, without zero-point energy, spin–orbit coupling, a Hubbard U or long-range dispersion forces. VASP gives the energies, forces and stresses, and our own optimiser moves the atoms and the cell, with the stress corrected for the finite cutoff."}, "values": {"volume_Å3_per_atom": 30.63, "density_g_per_cm3": 6.44, "formation_energy_eV_per_atom": -0.167, "cohesive_energy_eV_per_atom": 4.27, "band_gap_eV": 0.0, "magnetic_order": "ferromagnetic", "net_spin_moment_μB_per_formula_unit": 0.43, "largest_atomic_spin_moment_μB": 0.04}, "structure": {"cell": {"a": 7.121, "b": 10.279, "c": 6.694}, "sites": [["La", "4c", 0.0455, 0.25, 0.145], ["La", "8d", 0.1621, 0.0703, 0.675], ["Ni", "4c", 0.3795, 0.25, 0.9336]], "relaxed_in": "r²SCAN", "starting_structure": "a calculated one from the Materials Project", "before_relaxation": {"space_group": "Pnma", "cell": {"a": 7.111, "b": 10.253, "c": 6.682}, "sites": [["La", "4c", 0.0423, 0.25, 0.1447], ["La", "8d", 0.1628, 0.0697, 0.6754], ["Ni", "4c", 0.3789, 0.25, 0.9331]]}}, "notes_on_the_results": {"notes": ["Relaxed La₃Ni: space group Pnma, 16 atoms in the primitive cell, 30.63 Å³ per atom, 6.44 g/cm³", "Neighbours: La1 has 2 Ni at 2.77 and 3.06 Å (143° apart) and 10 La at 3.74 to 3.93 Å. La2 has 2 Ni at 2.83 and 2.97 Å (97° apart) and 10 La at 3.59 to 3.93 Å [1 more Ni at 3.68 Å]. Ni has 6 La at 2.77 to 3.06 Å [trigonal prism].", "Formation energy: −0.167 eV per atom, from double hcp La (space group P6_3/mmc) and ferromagnetic fcc Ni (space group Fm-3m).", "Cohesive energy: 4.27 eV per atom, from free atoms. The elements' own are La 3.93, Ni 4.63. These all leave out spin–orbit coupling, which usually lowers a free atom's energy more than a bound one's, and so would probably lower the crystal's cohesive energy by up to about 0.08 eV per atom.", "Magnetism: undecided, since the lowest states are too close to rank with confidence. One has no moments, and the results here are for another, which is ferromagnetic, with a net moment of 0.43 μB per formula unit (μ₀M = 0.041 T). The moments within atomic spheres, whose radii are about 0.4 of each atom's shortest bond and so grow with it, are La1 0.04, La2 0.04 μB. DFT often gives a metal weak moments that the real one lacks, so these may not be real.", "No state is clearly lower than this one, of those found from ten collinear starts. On the structure relaxed from parallel spins, rougher runs with fewer k-points give the states these energies in meV per La: parallel, 0; no moments, +2.2. With each relaxed and with the full k-points, the best other state lies 0.1 meV per La lower. That is within these runs' error, and here parallel spins are shown. Most of the moment lies outside the spheres of the atoms that count as magnetic, so these energies aren't couplings between those atoms' spins, and aren't counted as such. One rougher run, whose opposed spins are slight within the atomic spheres, ended 0.7 meV per La above parallel spins, and isn't counted among the other states.", "Band gap (r²SCAN): none, so it is a metal. The density of states at the Fermi level, averaged over about 0.1 eV, is 1.10 per eV per atom. Its spin polarisation is 10%, in favour of the majority spin."]}, "run_times": {"this_calculation": ["VASP, r²SCAN single point, 2 runs (16 atoms, light settings): 31 min (18 k-points, spin-polarised) and 53 min (75 k-points) on 4 vCPUs (AMD EPYC).", "VASP, r²SCAN single point, 11 runs (16 atoms): from 21 min (75 k-points, spin-polarised, light settings) to 3.6 h (96 k-points, spin-polarised) on 16 vCPUs, summing to 23 h.", "The learned potential PET-OMat, finite-difference Hessian to precondition DFT's relaxation, 2 runs (16 atoms): 7 to 17 s each on 4 vCPUs.", "VASP, r²SCAN relaxation, 2 runs (16 atoms, 54 k-points): 68 min (11 steps) and 5.3 h (spin-polarised, 5 steps) on 16 vCPUs (Intel Xeon).", "VASP, r²SCAN single point with band energies (16 atoms, 96 k-points, bands at 72 k-points, spin-polarised): 2.6 h on 16 vCPUs (Intel Xeon).", "Together these used 517 vCPU-hours."]}}